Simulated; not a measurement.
{"formula": "UCo6Ge6", "space_group": "P6/mmm", "property": "band gap", "method": {"name": "HSE06, without phonons or spin–orbit coupling", "program": "dft", "known_error": "In our tests HSE06 closed several narrow gaps, of up to 0.3 eV, and an optical one of 0.75 eV. A zero can also be false where the real crystal has a lower symmetry."}, "notes": ["The remaining notes are on the crystal's structure and ground state.", "r²SCAN puts the magnetic metals Cr, Fe and Co too low in energy beside many of their compounds, so one that has been made can seem unstable, most of all where that element is among its competing phases.", "A partly filled 5f shell has several states in r²SCAN, and a calculation can end in one that is up to 0.1 eV per atom above the lowest, with another gap and another ranking of the magnetic orders. In our tests, r²SCAN's volumes for metals with moments on uranium ran from 4% too small to 7% too large.", "DFT can miss strong correlation in the 5f bands of uranium, so the real states at the Fermi level may be quite different.", "r²SCAN can give a metal moments that are too large, or that the real one lacks, and can choose the wrong order."], "caution": "The crystal's structure or ground state is in some doubt; see the notes after the results.", "values": {"band_gap_eV": 0.0}, "structure": {"cell": {"a": 5.069, "c": 7.808}, "sites": [["U", "1a", 0, 0, 0], ["Co", "6i", 0.5, 0, 0.2521], ["Ge", "2c", "1/3", "2/3", 0], ["Ge", "2d", "1/3", "2/3", 0.5], ["Ge", "2e", 0, 0, 0.3469]], "relaxed_in": "r²SCAN", "starting_structure": "a calculated one from the Materials Project"}, "ground_state": {"method": "r²SCAN", "program": "dft", "energy_above_hull_meV_per_atom": 122, "band_gap_eV": 0.0, "band_gap_with_spin_orbit_eV": 0.0, "magnetic_order": "ferromagnetic"}, "notes_on_the_results": {"notes": ["Neither spin has a gap at the Fermi level in HSE06.", "The remaining notes are on the crystal's structure and ground state.", "The ground state's moments on uranium are the spins alone, without the orbital moments that spin–orbit coupling brings. The real moments on uranium, and their order, may be quite different, and in many such metals they vanish."]}, "run_times": {"this_property": ["HSE06 single point with band energies, 4 runs (13 atoms, 108 k-points, bands at 10 k-points, spin-polarised): 6.5 to 13 min each on 16 vCPUs (AMD EPYC), summing to 38 min.", "PBEsol+U single point, 3 runs (13 atoms, 18 k-points, spin-polarised): 6 to 16 s each on 4 vCPUs (Intel Xeon), summing to 36 s.", "PBEsol+U search for the lowest filling of the orbitals (13 atoms, 18 k-points, spin-polarised, light settings): 26 s on 4 vCPUs (Intel Xeon Platinum 8488C).", "Together these used 10 vCPU-hours."]}}